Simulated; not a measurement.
{"material": "amorphous B₀.₇Hf₀.₃O₁N₀.₄₃ on monolayer MoS₂", "family": "amorphous insulators on monolayer channels", "design": {"channel": "MoS2", "host": "B", "guest": "Hf", "share": 0.3, "nitrogen": 0.3}, "what": "one periodic stack of amorphous B₀.₇Hf₀.₃O₁N₀.₄₃ and monolayer MoS₂, with two interfaces", "formula": "Hf17Mo12B39H8N25O59S24", "method": "A stack is periodic, with one perfect trigonal prismatic sheet of 12 formula units between the two faces of a film of the insulator. The film was melted and quenched alone by the learned potential PET-MAD, with every mass set to 25 u, and four hydrogens on each face, which extra anions balance (two H₂O in an oxide). Restraints kept it within 21 Å, the anions apart, and each hydrogen on an anion near its face. That potential, with D3's dispersion, laid the sheet on the film and set the stack's height. Then r²SCAN+rVV10 relaxed its atoms for up to about eight steps at Γ, and r²SCAN at one other k-point lined up the sheet and the film's middle by the potentials at their atoms. The insulator's edges are medians over 6 cells of the glass alone, which PET-MAD quenched and r²SCAN relaxed. They are from PBE0 with 1/ε∞ of exact exchange, in one snapshot of PET-MAD's zero-point and 300 K vibrations. The sheet is cut from the 2H crystal, as r²SCAN+rVV10 relaxes that. Its edges are the free sheet's in HSE06, each moved as spin–orbit coupling moves r²SCAN's. The code is our DFT code, but for the crystal, the spin–orbit shifts and the glass's ε∞, which are VASP's.", "check_against_measurements": {"summary": "This method failed its check, against 20 barriers for holes by photoemission on MoS₂ and WS₂ of one or more layers. A change of insulator was 1.31 eV off (root mean square), where 0.5 was allowed and predicting no change gives 1.28. The values were 1.0 eV off, and the worst, one each of TiO₂ and ZnO, 2.5 eV. Three changes of channel on silica were 0.95 eV off, against 0.57. Six conduction edges by internal photoemission were from 0.4 eV too low to 1.4 eV too high. These figures are from before hydrogen was tethered to the anions in the melt. The channel's gap, which the barrier for electrons subtracts, is unchecked, as are the density, the permittivity and the bonds.", "properties": {}}, "caveats": ["The barriers rest on the dipoles of the film's faces, which the potential and the assumed amount of hydrogen set, and the standard errors leave that out. The potential feels no long-range field, and nothing keeps a film unpolarised. So a stack's barriers are for the film's middle, between faces whose own can differ by 2 eV. An insulator that is grown on a sheet may meet it quite differently, and its screening of the sheet's gap isn't included.", "A stack has a gap if r²SCAN gives it over 0.3 eV at its one k-point. The others are averaged in, and the mean is unsound if they are the majority.", "By our own rule, a cell is partly crystallised if its cations' strongest Bragg peak is over half a perfect crystal's. Glassy ones have 0.15 to 0.4 of it, and some lie between.", "The hybrid's gaps of these glasses can miss those of real films by about 2 eV either way. Silica's is 9.9 eV against a measured 8.9 (Afanas'ev and Stesmans, 2000).", "The quick quench leaves defects in some films, such as molecules of water, or silicon with under four anions."], "this_stack": {"electron_barrier_ev": 2.695, "hole_barrier_ev": 1.644, "r2scan_gap_at_one_k_point_ev": 2.13}, "mean_of_all_stacks": {"electron_barrier_ev": 2.677, "hole_barrier_ev": 1.661, "percent_with_a_gap": 100.0}, "partly_crystallised": false, "strongest_bragg_peak_of_the_cations": 0.141, "closest_pair_across_without_hydrogen": {"atoms": "S–O", "angstrom": 3.05}, "hydrogens_on_no_anion": 0, "oxygens_with_two_or_more_hydrogens": 0, "quench_ps": 14.4, "structure_from_learned_potential": {"lattice_angstrom": [[11.0, 0.0, 0.0], [-5.5, 9.526, 0.0], [0.0, 0.0, 27.006]], "sites_fractional": [["Mo", 0.1611, 0.6683, 0.0493], ["S", 0.8277, 0.336, 0.9921], ["S", 0.827, 0.3367, 0.1074], ["Mo", 0.3269, 0.0028, 0.0494], ["S", 0.9949, 0.6687, 0.9916], ["S", 0.9947, 0.6701, 0.1066], ["Mo", 0.1596, 0.1694, 0.0492], ["S", 0.8266, 0.8361, 0.9914], ["S", 0.827, 0.8357, 0.1066], ["Mo", 0.3264, 0.5015, 0.0493], ["S", 0.993, 0.1697, 0.9921], ["S", 0.9935, 0.1687, 0.1072], ["Mo", 0.4936, 0.8351, 0.0494], ["S", 0.159, 0.5001, 0.9923], ["S", 0.1611, 0.5026, 0.1073], ["Mo", 0.4934, 0.3354, 0.0492], ["S", 0.1602, 0.0039, 0.9917], ["S", 0.1589, 0.0028, 0.1064], ["Mo", 0.6601, 0.6684, 0.0491], ["S", 0.3268, 0.3355, 0.9916], ["S", 0.3269, 0.3355, 0.1067], ["Mo", 0.8272, 0.0028, 0.0495], ["S", 0.4932, 0.6684, 0.9917], ["S", 0.4934, 0.6685, 0.1068], ["Mo", 0.6601, 0.1699, 0.0498], ["S", 0.3278, 0.8369, 0.9925], ["S", 0.3276, 0.8353, 0.1067], ["Mo", 0.8275, 0.5025, 0.0494], ["S", 0.4938, 0.1694, 0.9917], ["S", 0.4928, 0.1696, 0.1071], ["Mo", 0.9937, 0.8358, 0.0488], ["S", 0.6608, 0.5017, 0.9918], ["S", 0.6603, 0.5023, 0.1068], ["Mo", 0.9936, 0.3354, 0.05], ["S", 0.6605, 0.0035, 0.9925], ["S", 0.6601, 0.0024, 0.1069], ["O", 0.594, 0.0412, 0.6847], ["Hf", 0.6721, 0.0776, 0.5261], ["O", 0.7206, 0.9206, 0.5527], ["N", 0.8157, 0.6459, 0.2661], ["B", 0.2199, 0.8691, 0.2997], ["O", 0.6491, 0.0511, 0.2854], ["O", 0.3494, 0.9689, 0.2833], ["O", 0.3579, 0.9216, 0.4209], ["B", 0.0769, 0.713, 0.7228], ["N", 0.2893, 0.1278, 0.8512], ["O", 0.7113, 0.5952, 0.4441], ["O", 0.702, 0.6292, 0.8736], ["O", 0.7007, 0.0908, 0.3734], ["Hf", 0.9373, 0.7328, 0.4691], ["O", 0.8508, 0.9629, 0.8278], ["O", 0.5674, 0.3021, 0.4309], ["B", 0.8559, 0.939, 0.5524], ["B", 0.8906, 0.4562, 0.3712], ["N", 0.4774, 0.3263, 0.8259], ["B", 0.8627, 0.9571, 0.3322], ["O", 0.2744, 0.2189, 0.765], ["Hf", 0.8908, 0.7517, 0.6415], ["O", 0.8295, 0.8327, 0.4588], ["Hf", 0.4146, 0.6833, 0.4919], ["Hf", 0.5225, 0.58, 0.6774], ["B", 0.625, 0.1411, 0.256], ["N", 0.6711, 0.6615, 0.3382], ["N", 0.1524, 0.5222, 0.8251], ["O", 0.4041, 0.4957, 0.5207], ["O", 0.507, 0.9078, 0.481], ["O", 0.9181, 0.377, 0.4026], ["O", 0.2451, 0.0495, 0.398], ["B", 0.843, 0.5386, 0.7711], ["N", 0.6372, 0.9326, 0.8701], ["N", 0.8431, 0.5481, 0.6123], ["B", 0.0814, 0.51, 0.3084], ["O", 0.5218, 0.1081, 0.7547], ["O", 0.2811, 0.5992, 0.4396], ["B", 0.6788, 0.0252, 0.3308], ["Hf", 0.6095, 0.4711, 0.3857], ["Hf", 0.8286, 0.4694, 0.282], ["O", 0.5765, 0.7097, 0.45], ["N", 0.2186, 0.7286, 0.7248], ["B", 0.8107, 0.6268, 0.8499], ["B", 0.7403, 0.4889, 0.653], ["O", 0.9665, 0.0471, 0.5268], ["B", 0.2771, 0.5712, 0.8568], ["O", 0.2627, 0.849, 0.8043], ["B", 0.4471, 0.9774, 0.4593], ["O", 0.895, 0.8644, 0.3115], ["B", 0.9284, 0.6141, 0.5706], ["N", 0.2771, 0.6684, 0.8921], ["B", 0.4588, 0.7018, 0.7493], ["B", 0.0084, 0.3364, 0.7077], ["N", 0.8915, 0.5674, 0.5195], ["O", 0.759, 0.1245, 0.5979], ["O", 0.9285, 0.6337, 0.867], ["O", 0.9833, 0.6255, 0.7591], ["O", 0.6986, 0.2813, 0.2572], ["O", 0.2026, 0.897, 0.8918], ["B", 0.1257, 0.4938, 0.64], ["N", 0.0672, 0.1919, 0.4491], ["O", 0.7743, 0.5949, 0.7986], ["O", 0.5159, 0.1311, 0.8637], ["B", 0.98, 0.0278, 0.8495], ["O", 0.7099, 0.9044, 0.3306], ["B", 0.3632, 0.8521, 0.5676], ["N", 0.8261, 0.1222, 0.4773], ["O", 0.5207, 0.0793, 0.2213], ["Hf", 0.2915, 0.1903, 0.6937], ["O", 0.5383, 0.6333, 0.7588], ["N", 0.7582, 0.4363, 0.3539], ["O", 0.3971, 0.379, 0.6656], ["N", 0.0928, 0.0944, 0.6702], ["O", 0.6972, 0.3504, 0.6635], ["Hf", 0.8234, 0.3225, 0.6142], ["N", 0.0136, 0.5694, 0.3414], ["O", 0.8236, 0.9444, 0.6681], ["B", 0.4926, 0.0686, 0.7041], ["N", 0.3857, 0.2635, 0.4904], ["O", 0.1171, 0.8037, 0.2647], ["O", 0.0336, 0.1621, 0.8663], ["Hf", 0.7499, 0.218, 0.7432], ["O", 0.4918, 0.106, 0.4836], ["B", 0.2819, 0.6801, 0.6886], ["B", 0.7931, 0.7211, 0.3054], ["O", 0.2871, 0.967, 0.1973], ["O", 0.322, 0.725, 0.5469], ["B", 0.7015, 0.7183, 0.4503], ["N", 0.0085, 0.4647, 0.2633], ["O", 0.1077, 0.8629, 0.506], ["O", 0.2167, 0.6339, 0.6424], ["Hf", 0.5107, 0.9856, 0.8168], ["B", 0.3999, 0.3832, 0.508], ["N", 0.1951, 0.8342, 0.3515], ["Hf", 0.5457, 0.5339, 0.8244], ["O", 0.584, 0.7249, 0.6255], ["B", 0.075, 0.4242, 0.7929], ["Hf", 0.2504, 0.2181, 0.4254], ["N", 0.4042, 0.674, 0.7004], ["B", 0.1462, 0.8426, 0.5509], ["N", 0.3843, 0.3978, 0.3867], ["O", 0.3821, 0.5392, 0.8511], ["N", 0.4307, 0.7867, 0.7816], ["O", 0.4996, 0.9375, 0.5834], ["O", 0.0382, 0.7774, 0.6894], ["N", 0.7383, 0.2973, 0.5385], ["O", 0.8808, 0.258, 0.6822], ["N", 0.9889, 0.3295, 0.7598], ["B", 0.4897, 0.2286, 0.4684], ["N", 0.7222, 0.08, 0.7972], ["B", 0.7504, 0.0005, 0.8303], ["B", 0.1808, 0.9921, 0.8669], ["O", 0.9416, 0.0823, 0.352], ["O", 0.0291, 0.4318, 0.6039], ["B", 0.4431, 0.1964, 0.8541], ["O", 0.28, 0.912, 0.568], ["N", 0.7181, 0.5921, 0.6772], ["O", 0.7754, 0.4002, 0.7638], ["O", 0.0458, 0.7414, 0.5832], ["O", 0.4819, 0.7209, 0.3473], ["Hf", 0.3298, 0.5473, 0.376], ["O", 0.1837, 0.4869, 0.3259], ["B", 0.0757, 0.7035, 0.3666], ["Hf", 0.6397, 0.9242, 0.6292], ["O", 0.881, 0.8507, 0.5802], ["O", 0.1276, 0.4187, 0.6819], ["B", 0.9569, 0.1206, 0.4866], ["B", 0.6142, 0.7527, 0.3394], ["Hf", 0.1365, 0.7139, 0.8586], ["O", 0.0428, 0.9492, 0.8548], ["B", 0.8069, 0.4261, 0.5234], ["B", 0.2681, 0.9414, 0.3905], ["O", 0.0108, 0.7027, 0.41], ["B", 0.3832, 0.0028, 0.2336], ["B", 0.9582, 0.0309, 0.67], ["O", 0.3894, 0.0797, 0.6818], ["B", 0.3309, 0.227, 0.8099], ["Hf", 0.8944, 0.1878, 0.4073], ["B", 0.3005, 0.7809, 0.769], ["H", 0.0214, 0.7533, 0.2768], ["H", 0.0305, 0.4104, 0.2382], ["H", 0.1937, 0.9025, 0.2096], ["H", 0.8646, 0.7064, 0.2361], ["H", 0.6174, 0.8359, 0.8809], ["H", 0.6616, 0.9918, 0.9016], ["H", 0.1232, 0.1981, 0.8826], ["H", 0.3542, 0.7154, 0.9174]]}, "structure_after_r2scan": {"lattice_angstrom": [[11.0, 0.0, 0.0], [-5.5, 9.526, 0.0], [0.0, 0.0, 27.006]], "sites_fractional": [["Mo", 0.2282, 0.7608, 0.0456], ["S", 0.8943, 0.4276, 0.9877], ["S", 0.894, 0.4273, 0.1036], ["Mo", 0.3945, 0.0944, 0.0455], ["S", 0.0616, 0.7604, 0.9877], ["S", 0.0612, 0.761, 0.1033], ["Mo", 0.2278, 0.2608, 0.0453], ["S", 0.895, 0.9272, 0.9871], ["S", 0.8941, 0.927, 0.1029], ["Mo", 0.3942, 0.5937, 0.0451], ["S", 0.0614, 0.2613, 0.9875], ["S", 0.0608, 0.2601, 0.1033], ["Mo", 0.5611, 0.9272, 0.045], ["S", 0.2266, 0.5931, 0.9878], ["S", 0.2281, 0.594, 0.1034], ["Mo", 0.5611, 0.4273, 0.0454], ["S", 0.2281, 0.0946, 0.9874], ["S", 0.2276, 0.0943, 0.1031], ["Mo", 0.7277, 0.7605, 0.0449], ["S", 0.3946, 0.4271, 0.9872], ["S", 0.3943, 0.4275, 0.1031], ["Mo", 0.8949, 0.094, 0.0452], ["S", 0.5605, 0.7598, 0.9869], ["S", 0.5611, 0.7607, 0.1028], ["Mo", 0.7275, 0.2612, 0.0456], ["S", 0.3944, 0.9282, 0.9877], ["S", 0.3957, 0.9276, 0.103], ["Mo", 0.8946, 0.594, 0.0456], ["S", 0.561, 0.2609, 0.9875], ["S", 0.5609, 0.261, 0.1035], ["Mo", 0.0615, 0.9277, 0.0452], ["S", 0.7284, 0.5932, 0.9877], ["S", 0.7276, 0.5945, 0.1032], ["Mo", 0.0607, 0.427, 0.0457], ["S", 0.7283, 0.0952, 0.9878], ["S", 0.7276, 0.0936, 0.103], ["O", 0.564, 0.0165, 0.6813], ["Hf", 0.6548, 0.0243, 0.5315], ["O", 0.7027, 0.8733, 0.5556], ["N", 0.7922, 0.5868, 0.2676], ["B", 0.1941, 0.8169, 0.3033], ["O", 0.6112, 0.9808, 0.2867], ["O", 0.3203, 0.9239, 0.2868], ["O", 0.3369, 0.8628, 0.4245], ["B", 0.0624, 0.7189, 0.7204], ["N", 0.2856, 0.1722, 0.831], ["O", 0.6894, 0.5392, 0.4445], ["O", 0.7042, 0.6728, 0.8765], ["O", 0.6792, 0.0329, 0.3732], ["Hf", 0.913, 0.6677, 0.474], ["O", 0.8151, 0.9596, 0.8266], ["O", 0.5428, 0.2466, 0.4333], ["B", 0.8356, 0.8891, 0.5544], ["B", 0.8684, 0.4003, 0.3737], ["N", 0.4834, 0.3784, 0.8253], ["B", 0.8399, 0.8972, 0.3346], ["O", 0.3237, 0.3096, 0.7503], ["Hf", 0.8134, 0.7067, 0.6478], ["O", 0.8125, 0.7754, 0.4633], ["Hf", 0.4014, 0.6319, 0.4919], ["Hf", 0.4906, 0.5442, 0.6838], ["B", 0.5969, 0.0795, 0.2589], ["N", 0.6463, 0.6021, 0.3389], ["N", 0.1641, 0.5684, 0.8258], ["O", 0.3974, 0.4492, 0.5213], ["O", 0.4907, 0.857, 0.4843], ["O", 0.8934, 0.3186, 0.4045], ["O", 0.2313, 0.9969, 0.402], ["B", 0.8512, 0.5804, 0.7788], ["N", 0.6196, 0.9574, 0.8743], ["N", 0.7943, 0.5041, 0.6205], ["B", 0.0599, 0.4533, 0.3109], ["O", 0.5254, 0.1227, 0.7519], ["O", 0.2634, 0.5452, 0.4415], ["B", 0.652, 0.9619, 0.3315], ["Hf", 0.5861, 0.413, 0.3876], ["Hf", 0.8076, 0.4109, 0.2841], ["O", 0.5617, 0.6611, 0.4483], ["N", 0.2051, 0.7346, 0.7161], ["B", 0.8126, 0.6716, 0.8528], ["B", 0.7123, 0.4478, 0.6651], ["O", 0.9484, 0.9987, 0.5299], ["B", 0.2988, 0.6449, 0.8523], ["O", 0.2639, 0.8907, 0.7875], ["B", 0.4271, 0.9236, 0.4628], ["O", 0.8719, 0.8049, 0.3133], ["B", 0.8892, 0.5627, 0.5802], ["N", 0.3105, 0.7725, 0.8738], ["B", 0.4575, 0.7303, 0.7404], ["B", 0.0013, 0.3278, 0.7175], ["N", 0.8464, 0.5097, 0.5286], ["O", 0.7431, 0.0727, 0.6066], ["O", 0.9312, 0.6792, 0.8693], ["O", 0.9979, 0.6709, 0.7693], ["O", 0.6853, 0.2185, 0.2612], ["O", 0.1879, 0.9462, 0.8724], ["B", 0.1018, 0.4649, 0.645], ["N", 0.0459, 0.1385, 0.4511], ["O", 0.7794, 0.6424, 0.8006], ["O", 0.497, 0.1605, 0.8572], ["B", 0.9558, 0.0402, 0.8349], ["O", 0.687, 0.8452, 0.3311], ["B", 0.3424, 0.7889, 0.5702], ["N", 0.8057, 0.0716, 0.4805], ["O", 0.4904, 0.0313, 0.2248], ["Hf", 0.286, 0.1961, 0.6884], ["O", 0.5258, 0.6549, 0.7558], ["N", 0.7368, 0.3815, 0.3556], ["O", 0.3717, 0.3674, 0.6494], ["N", 0.0801, 0.0945, 0.681], ["O", 0.6936, 0.3166, 0.6802], ["Hf", 0.7927, 0.2659, 0.6249], ["N", 0.9919, 0.5134, 0.3439], ["O", 0.8166, 0.9082, 0.6741], ["B", 0.4871, 0.0702, 0.7028], ["N", 0.362, 0.2075, 0.4934], ["O", 0.0935, 0.7467, 0.268], ["O", 0.0021, 0.166, 0.8589], ["Hf", 0.7514, 0.255, 0.7531], ["O", 0.4681, 0.0513, 0.4863], ["B", 0.2694, 0.6817, 0.6813], ["B", 0.7692, 0.6617, 0.3069], ["O", 0.2558, 0.9255, 0.2007], ["O", 0.3083, 0.6652, 0.5482], ["B", 0.6848, 0.6649, 0.4515], ["N", 0.9927, 0.4159, 0.2647], ["O", 0.0824, 0.7918, 0.5112], ["O", 0.1934, 0.6044, 0.6405], ["Hf", 0.4878, 0.9972, 0.8182], ["B", 0.3841, 0.3321, 0.5095], ["N", 0.172, 0.7797, 0.355], ["Hf", 0.5532, 0.5853, 0.8252], ["O", 0.6124, 0.6965, 0.6369], ["B", 0.0826, 0.4604, 0.7971], ["Hf", 0.229, 0.1627, 0.4278], ["N", 0.4092, 0.6998, 0.6891], ["B", 0.1181, 0.7698, 0.5568], ["N", 0.3626, 0.3429, 0.3893], ["O", 0.3989, 0.6054, 0.8535], ["N", 0.4273, 0.8162, 0.7703], ["O", 0.4793, 0.8765, 0.5868], ["O", 0.9869, 0.7438, 0.6878], ["N", 0.706, 0.2386, 0.5491], ["O", 0.8706, 0.2347, 0.6961], ["N", 0.9904, 0.3552, 0.7683], ["B", 0.4646, 0.1725, 0.471], ["N", 0.7076, 0.1036, 0.8036], ["B", 0.7287, 0.0153, 0.8342], ["B", 0.1724, 0.0356, 0.842], ["O", 0.9183, 0.0201, 0.3558], ["O", 0.9937, 0.3908, 0.6131], ["B", 0.4345, 0.2347, 0.8457], ["O", 0.255, 0.8425, 0.5725], ["N", 0.6676, 0.5312, 0.6913], ["O", 0.7902, 0.442, 0.7755], ["O", 0.0202, 0.6742, 0.5889], ["O", 0.4578, 0.663, 0.3472], ["Hf", 0.3075, 0.4912, 0.3777], ["O", 0.1572, 0.4238, 0.3293], ["B", 0.0548, 0.6464, 0.3704], ["Hf", 0.6091, 0.8843, 0.6399], ["O", 0.8596, 0.7971, 0.5808], ["O", 0.1168, 0.4038, 0.6884], ["B", 0.9371, 0.07, 0.4893], ["B", 0.5904, 0.6936, 0.34], ["Hf", 0.129, 0.7603, 0.8426], ["O", 0.0397, 0.9876, 0.8215], ["B", 0.7679, 0.3683, 0.533], ["B", 0.2482, 0.8849, 0.3943], ["O", 0.9927, 0.6419, 0.4148], ["B", 0.3525, 0.9577, 0.237], ["B", 0.9474, 0.0077, 0.6787], ["O", 0.3832, 0.085, 0.6813], ["B", 0.3509, 0.2914, 0.7978], ["Hf", 0.8692, 0.1298, 0.4098], ["B", 0.2991, 0.8117, 0.7563], ["H", 0.9983, 0.6909, 0.2803], ["H", 0.016, 0.3623, 0.2398], ["H", 0.163, 0.8614, 0.2135], ["H", 0.8406, 0.6487, 0.2378], ["H", 0.5985, 0.8685, 0.8928], ["H", 0.6329, 0.0317, 0.8997], ["H", 0.1021, 0.2177, 0.8645], ["H", 0.365, 0.814, 0.9057]]}, "definitions": "The barrier for holes is the channel's valence edge less the insulator's, and that for electrons is the insulator's conduction edge less the channel's. By our own rule, the glass's valence edge passes over one filled level for every 20 anions, which in oxides usually puts it 0.2 to 0.7 eV under the highest, and with nitrogen can put it further. Its conduction edge passes over up to as many empty levels that are spread over fewer than ten atoms.", "run_times": ["r²SCAN and HSE06 on the channel in our DFT code, 2 runs (3 to 12 atoms): 8 to 30 s each on 16 vCPUs (AMD EPYC, Intel Xeon).", "melt, quench and vibrations of the glass with PET-MAD, 6 runs (122 atoms): 2,668 to 2,915 s each on 4 vCPUs (AMD EPYC).", "r²SCAN relaxation of the glass in our DFT code, 6 runs (122 atoms): 206 to 900 s each on 16 vCPUs (AMD EPYC).", "levels of the glass in our DFT code, once with HSE06 and twice with dielectric-dependent PBE0, 6 runs (122 atoms): 377 to 585 s each on 16 vCPUs (AMD EPYC, Intel Xeon).", "melt and quench of the film with PET-MAD, 16 runs (148 atoms): 1,436 to 3,678 s each on 4 vCPUs (AMD EPYC, Intel Xeon).", "relaxation of the sheet on the film with PET-MAD and D3, 16 runs (184 atoms): 449 to 815 s each on 4 vCPUs (AMD EPYC).", "r²SCAN+rVV10 relaxation of the stack in our DFT code, 16 runs (184 atoms): 86 to 371 s each on 16 vCPUs (AMD EPYC, Intel Xeon)."]}